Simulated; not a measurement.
{"formula": "NHS7", "space_group": "Pnma", "property": "refractive index and optical absorption", "method": {"name": "r²SCAN+rVV10 by independent particles, moved to HSE06's gap, without excitons, local fields, phonons or spin–orbit coupling", "program": "dft", "known_error": "In our tests on three crystals of molecules or rare-gas atoms the refractive index was 6 to 9% too high, partly because their relaxed cells are denser than the measured ones."}, "notes": ["Local fields, which are strong in a molecule or a molecular ion, would lower the index most along its bonds, and can halve the birefringence.", "The onsets rest on HSE06's gap, which is too narrow in such crystals, and leave out excitons, which lower a real edge and so take back much of that error, or reverse it. In our two tests, that gap lay 0.3 and 0.4 eV above the measured edge of absorption.", "The remaining notes are on the crystal's structure and ground state.", "In a crystal of molecules, the gap in r²SCAN+rVV10 was typically 35 to 45% narrower than by G₀W₀ in our tests."], "caution": "The crystal's structure or ground state is in some doubt; see the notes after the results.", "structure": {"cell": {"a": 7.746, "b": 13.183, "c": 7.579}, "sites": [["N", "4c", 0.2352, 0.25, 0.2121], ["H", "4c", 0.1041, 0.25, 0.1994], ["S", "4c", 0.3888, 0.25, 0.7975], ["S", "8d", 0.0271, 0.624, 0.1632], ["S", "8d", 0.1692, 0.6375, 0.7429], ["S", "8d", 0.2216, 0.5818, 0.9902]], "relaxed_in": "r²SCAN+rVV10", "starting_structure": "a measured one from the Crystallography Open Database"}, "values": {"refractive_index_at_long_wavelengths": 2.17, "electronic_permittivity": 4.73, "refractive_index_at_589_nm": 2.27, "refractive_index_at_589_nm_by_polarisation": {"along a": 1.99, "along b": 2.35, "along c": 2.43}, "birefringence_at_long_wavelengths": 0.377, "birefringence_at_589_nm": 0.438, "abbe_number": 17, "onset_of_direct_absorption_at_1_per_μm_eV": 3.97, "onset_above_band_gap_eV": 0.35, "onset_of_direct_absorption_at_10_per_μm_eV": 4.2, "direct_absorption_at_589_nm_per_μm": 0, "efficiency_of_an_ideal_solar_cell_0.5_μm_thick_by_direct_absorption_percent": 0.2}, "ground_state": {"method": "r²SCAN+rVV10", "program": "dft", "energy_above_hull_meV_per_atom": 103, "magnetic_order": "none"}, "notes_on_the_results": {"notes": ["Every transition is moved up by 0.82 eV, which makes the least direct gap 3.62 eV, as in HSE06. That is also its band gap.", "The transition across r²SCAN+rVV10's least direct gap, at Γ, is forbidden or nearly so: its Kane energy 2|p|²/m is under 0.01 eV. The first transition at that point whose mean Kane energy is 1 eV or more lies 0.70 eV higher.", "Direct absorption that is under 1 per μm, but can still matter in a thick piece, begins at the least direct gap of 3.62 eV.", "Some polarisation reaches 1 per μm at 3.76 eV, and at 4.01 eV all of them do, a spread of 0.25 eV. By axis, it is first reached at 3.91 eV along a, 3.76 eV along b and 4.01 eV along c. In between, the strongest absorption falls back to 1.2 per μm, at 3.94 eV.", "Up to 11 eV, the mean ε₂, smoothed by 0.1 eV, has 5 peaks, of which the lowest in energy and the most prominent are 5.8 at 4.6 eV, 7.8 at 6.2 eV, 6.3 at 9.6 eV and 5.8 at 10.6 eV.", "The remaining notes are on the crystal's structure and ground state.", "Learned potentials relaxed some other structures of this formula and put them higher, and DFT didn't calculate them, so one may still be lower."]}, "run_times": {"this_property": ["HSE06 single point with band energies (36 atoms, 18 k-points, bands at 6 k-points): 39 s on 32 vCPUs (Intel Xeon).", "r²SCAN+rVV10 single point with independent-particle optics (36 atoms, 24 k-points, 12-point k-mesh for the optics, 242 bands, k·p interpolation between the k-points): 56 s on 16 vCPUs (Intel Xeon).", "r²SCAN+rVV10 single point with independent-particle optics (36 atoms, 24 k-points, 1 k-point for the optics, 67 empty bands): 13 s on 16 vCPUs (AMD EPYC).", "Together these used 39 vCPU-minutes."]}}